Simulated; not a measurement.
{"formula": "YScAg2Sn2", "space_group": "P3m1", "property": "surface energy and work function", "of": {"face": "(1 0 -1 2)", "terminations": ["half a plane of Ag, with Sn at 1.28 Å beneath it as cut", "half a plane of Ag, with Sn at 0.44 Å beneath it as cut"]}, "method": {"name": "r²SCAN on a slab", "program": "dft", "known_error": "In our r²SCAN tests, work functions were 0.2 eV too low on average and up to 0.7 (37 faces of 16 crystals), and five elements' mean surface energies within 21% of measurement; compounds' are untested."}, "notes": ["The surface stress is rough: in our test on one face of a metal, it went from 0.8 to 1.9 N/m with the mesh and the thickness.", "The cut leaves half of one plane on each side, and a face that ends in a whole plane can have very different values.", "The slab's two sides differ, so its energy and stress are their means, and any pair of numbers is in the order of the terminations.", "The slab is bare and stoichiometric. A learned potential (PET-OMat) chose its cut and starting positions, from which r²SCAN relaxed it, with its middle held. A reconstruction may have been missed, and no other thickness was tried.", "The values leave out spin–orbit coupling."], "caution": "Some of these results are doubtful; see the notes after them.", "structure": {"cell": {"a": 4.644, "c": 7.275}, "sites": [["Y", "1a", 0, 0, 0], ["Sc", "1a", 0, 0, 0.4987], ["Ag", "1b", "1/3", "2/3", 0.3241], ["Ag", "1c", "2/3", "1/3", 0.8088], ["Sn", "1b", "1/3", "2/3", 0.7123], ["Sn", "1c", "2/3", "1/3", 0.2271]], "relaxed_in": "r²SCAN", "starting_structure": "a calculated one from the Open Quantum Materials Database", "slab": {"atoms": 60, "thickness_A": 13.5, "surface_cell": {"a": 9.29, "b": 10.85, "gamma": 90.0}}}, "values": {"mean_surface_energy_J_per_m2": 1.13, "work_function_eV": [4.19, 3.83], "mean_tensile_surface_stress_averaged_over_directions_N_per_m": 1.0, "outer_atoms_move_out_from_slab_middle_A": [{"Ag": -0.4}, {"Ag": -0.71}]}, "ground_state": {"method": "r²SCAN", "program": "dft", "energy_above_hull_meV_per_atom": 4, "magnetic_order": "none"}, "notes_on_the_results": {"notes": ["Relaxing forms new Ag–Sn bonds of 3.08 Å in place of severed ones.", "It moves Ag atoms by up to 1.1 Å, so the values are of a face that has rearranged, and may no longer end as it was cut.", "The cut breaks 7.9 Ag–Sn (2.77 to 3.04 Å), 7.9 Sc–Sn (3.10 to 3.33 Å), 6.9 Sc–Ag (2.97 to 3.50 Å), 6.9 Y–Ag (3.02 to 3.57 Å), 4.0 Y–Sc (3.63 to 3.65 Å) and 4.0 Y–Sn (3.15 to 3.40 Å) bonds per nm², for the two new faces together.", "Another cut of this face gives 1.1 J/m², as the mean of its two sides."]}, "run_times": {"this_property": ["The learned potential PET-OMat, first guess at the structure, which DFT may not use (6 atoms): 8 s on 4 vCPUs (Intel Xeon).", "The learned potential PET-OMat, screening and relaxations of candidate slabs, 3 runs (at most 112 atoms): from 37 s (1 face) to 2.9 min (12 faces) on 16 vCPUs (AMD EPYC), summing to 4.7 min.", "r²SCAN relaxation in a fixed cell, 6 runs (cell with vacuum): from 14 s (12 atoms, 64 k-points, 5 steps) to 6.5 min (60 atoms, 16 k-points, 7 steps) on 16 vCPUs, summing to 12 min.", "r²SCAN single point, 7 runs: from 36 s (24 atoms, 96 k-points, cell with vacuum) to 2.4 min (24 atoms, 84 k-points, cell with vacuum) on 16 vCPUs, summing to 9.2 min.", "r²SCAN single point, 4 runs: from 21 s (6 atoms, 1,296 k-points) to 1.7 min (6 atoms, 1,632 k-points) on 4 vCPUs (AMD EPYC), summing to 4.2 min.", "Together these used 7.2 vCPU-hours.", "These runs were for 6 cuts of its faces together."]}}